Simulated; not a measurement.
{"formula": "BaAuInAl2", "space_group": "I4mm", "property": "orbital make-up of the electronic states", "method": {"name": "r²SCAN, with Löwdin's projections of the states", "program": "our DFT code", "known_error": "In our tests on 61 crystals, our DFT code and VASP agreed within 0.05 eV on a centre and 1 point on a share nine times in ten, but another choice of orbitals often changes a share by 10 to 60% of itself, and typically moves a centre by 0.1 eV, or by 0.3 for an early metal's d and 0.7 for a metal's p."}, "notes": ["Our DFT code projects the states on free atoms' orbitals, made orthogonal by Löwdin's method, and our own script averages over energy, so counts and shares are approximate.", "A shell's centre is the mean energy of the middle 80% of its filled states, over all its element's atoms, and its marks are the means around their 10% and 90% points. Its count includes its share of the bonds, so a formally empty shell has one too.", "Energies are from the Fermi level, and states are counted down to −12 eV, or −17 for Ba 5p, In 5s, In 5p and Al 3p. A shell may have gaps between its marks, so its centre is a mean and needn't be a level. Weight in a distant band can pull a mark far out, and the centre too.", "Densities of states are of both spins, and are converged to about 5%, except beside narrow peaks and in dips. Those at the Fermi level are averaged over about 0.1 eV, so beside a steep edge they take in its tail.", "The rest of the states lies in shells that aren't named, such as most elements' outer s, or in no orbital, as between the atoms. Most metals' empty p shells aren't projected on, so their neighbours' counts and shares take in part of that weight.", "The empty d shell of Ba is projected on for the shares, and not for the counts.", "The d shell of Ba is wide enough to take in part of the neighbours' states, so its weight at the Fermi level can be too high.", "These states are calculated without spin–orbit coupling, which would split Au 5d, Ba 5p and In 5p."], "structure": {"cell": {"a": 4.566, "c": 11.759}, "sites": [["Ba", "2a", 0, 0, 0], ["Au", "2a", 0, 0, 0.3652], ["In", "2a", 0, 0, 0.6128], ["Al", "4b", 0, 0.5, 0.2585]], "relaxed_in": "r²SCAN", "starting_structure": "a calculated one from the Open Quantum Materials Database"}, "values": {"filled_shells": {"Ba 5p": {"electrons_per_atom": 5.9, "centre_eV": -13.46, "lower_mark_eV": -13.6, "upper_mark_eV": -12.5}, "Au 5d": {"electrons_per_atom": 9.6, "centre_eV": -5.26, "lower_mark_eV": -6.0, "upper_mark_eV": -4.0}, "In 5s": {"electrons_per_atom": 1.3, "centre_eV": -5.48, "lower_mark_eV": -8.2, "upper_mark_eV": -1.9}, "In 5p": {"electrons_per_atom": 2.5, "centre_eV": -2.39, "lower_mark_eV": -7.4, "upper_mark_eV": -0.5}, "Al 3p": {"electrons_per_atom": 2.3, "centre_eV": -3.01, "lower_mark_eV": -7.4, "upper_mark_eV": -0.5}}, "states_at_the_fermi_level_per_eV_per_atom": 0.38, "mean_states_per_eV_per_atom_in_ranges_from_the_fermi_level": {"−1.5 to 0 eV": 0.51, "−0.3 to 0 eV": 0.39, "0 to 0.3 eV": 0.4, "0 to 1.5 eV": 0.3}, "shares_at_the_fermi_level_percent": {"Al 3p": 36, "Ba 5d": 25, "In 5p": 19, "Au 5d": 4, "In 5s": 1, "the rest": 16}, "states_at_the_fermi_level_per_eV_per_atom_of_its_element": {"Ba 5d": 0.48, "Au 5d": 0.072, "In 5s": 0.028, "In 5p": 0.35, "Al 3p": 0.34}}, "ground_state": {"method": "r²SCAN", "program": "our DFT code", "energy_above_hull_meV_per_atom": 41, "magnetic_order": "none"}, "notes_on_the_results": {"notes": ["Within 1.5 eV of the Fermi level the density of states, per eV and atom and averaged over about 0.1 eV, is highest (0.67) at −0.95 eV. It stays above half of that from −2.03 to +0.47 eV, which reaches beyond those 1.5 eV. Within 1.5 eV of the Fermi level it is lowest (0.19) at +0.85 eV."]}, "run_times": {"this_property": ["Our DFT code, r²SCAN single point with density of states, 2 runs (5 atoms, 8×8×8 k-mesh, 16×16×16 k-mesh for the density of states): 47 to 55 s each on 4 vCPUs (AMD EPYC).", "Of these, the runs added for the analysis of the shells (methods run: r²SCAN) used 3.7 vCPU-minutes.", "Of these, the runs added for the analysis of the Fermi level (methods run: r²SCAN) used 3.1 vCPU-minutes.", "A calculation may also rest on runs that weren't added for it."]}}